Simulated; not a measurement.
{"title": "Selective deposition: Ru(tmm)(CO)₃ [tricarbonyl(trimethylenemethane)ruthenium] on a layer of the inhibitor SiMe₃(NMe₂) [(dimethylamino)trimethylsilane] on hydroxylated rutile SnO₂(110), with 4.7 terminal OH and 4.7 bridging OH per nm²", "layer": {"each_molecule_binds_by": "SiMe₃(NMe₂) + H* → SiC₃H₉* + C₂H₇N", "molecules_in_the_full_cell": 3, "molecules_per_nm2": 2.3, "note": "The layer is taken as given here, whether or not it would form and last at a process's temperature."}, "notation": "A star marks what is bound to the surface, and an inhibitor's group is written as its formula in square brackets.", "series": [{"series": "Selective deposition: Ru(tmm)(CO)₃ [tricarbonyl(trimethylenemethane)ruthenium] on a layer of SiMe₃(NMe₂) [(dimethylamino)trimethylsilane] on each surface", "what_changes": "the surface"}, {"series": "Selective deposition: each precursor on a layer of SiMe₃(NMe₂) [(dimethylamino)trimethylsilane] on hydroxylated rutile SnO₂(110), with 4.7 terminal OH and 4.7 bridging OH per nm²", "what_changes": "the precursor"}, {"series": "Selective deposition: Ru(tmm)(CO)₃ [tricarbonyl(trimethylenemethane)ruthenium] on a layer of each inhibitor on hydroxylated rutile SnO₂(110), with 4.7 terminal OH and 4.7 bridging OH per nm²", "what_changes": "the inhibitor"}], "method": {"slab": "The slab was cut from the bulk crystal, with 4 trilayers, of which the lowest 2 are held. Water was split on it, at places that were sought with the learned potential PET-MAD and ranked in r²SCAN+rVV10. Its back has the same ending, which is held too. Learned potentials proposed the layer's packing. For this record DFT relaxed all but the 90 held atoms of the slab's 216 (Sn₄₈Si₃C₉H₄₈O₁₀₈), in a periodic cell of 11.71 by 11.71 Å at 70° (1.29 nm²) that is 35 Å high. Those atoms and that height are the full layer's.", "dft": "Plane-wave PAW DFT in our DFT code, with a cutoff of 540 eV (around which the plane waves fade out), the Γ point alone, Gaussian smearing of 0.01 eV and a dipole correction. Each gas is one molecule in a box, at the same cutoff. Structures were converged on r²SCAN+rVV10's own forces, to 0.05 eV/Å, or at worst 0.1, unless a doubt says otherwise, by our optimiser, in which a learned potential only chooses the next point. Each energy is then a single point with a search for lower electronic states, magnetic ones included. The values in HSE06-D3(BJ), optB88-vdW and rev-vdW-DF2 are such single points on r²SCAN+rVV10's structures, and not those methods' own minima or saddles. VASP 6.6.1 repeated r²SCAN+rVV10's single points, with its own PAW datasets and a cutoff of 600 eV.", "search": "The structures were proposed by the potential PET-MAD (PET-MAD-S 1.6, learned from r²SCAN without spin), with D3(BJ) added. For binding, the whole precursor was dropped on the layer from up to 24 starts, and the lowest were briefly annealed with the layer. A reaction's own start counts as bound too, unless the potential's way in to it has a hump that would hinder it. A lower start behind such a hump is noted, or listed as a reaction if it binds by over 1.8 eV. Each search's energies count from the lowest, in DFT, of a few forms of the layer alone, among them any lower one that it had itself made. These reactions were searched, unless a note says otherwise: up to three sorts with the face itself, at the roomiest places that the layer leaves, and the likeliest of a few sorts of attack on the inhibitor. For each, the precursor was lowered into the layer from up to 24 starts, held with its bonds half made, and annealed. The lowest structures were climbed to saddles, or scanned along those bonds. Where the top was low, the precursor was also drawn back out by stages, to look for a higher point on its way in. DFT then converged the best path's top and its products, but didn't follow the path between them. A saddle has a negative curvature in DFT along the reacting bonds, and may have soft unstable motions besides. Where none was reached, the top is a structure that springs held, without the springs' energy, which can lie above or below the true saddle. Where the way in has a top too, the values are for the one whose free energy at 500 K is estimated to be higher, and each rate takes whichever is higher by its own method and temperature. One search or more was repeated with springs that keep the face's reacting atoms or the attacked inhibitor in place, as its first path had strayed. That can also bar a real path, such as one that pulls an atom out of the face. A second learned potential also annealed some of the best structures, and its structure is used where DFT found that clearly lower. A lower pose or path, or another reaction altogether, may exist.", "states": "All of these are r²SCAN+rVV10's, unless a key names another method. An atom's number is its place in the cell, and a bonded neighbour is any atom within about 1.3 times the sum of the covalent radii, which at a saddle can be a mere contact. Energies count from the surface before the step, with any arriving gas far away. A slab's gap and edges are those of the whole thin slab at its k-points, surface states and underside included, so they aren't the material's own. The dipole is the whole cell's, and is positive where its positive end is on top. The room above a site is the mean distance to the inhibitors' nearest heavy atom from points 1.5, 3 and 4.5 Å above it, each counted up to 6 Å. Positions are those of the precursor and the atoms that hold it, with the vacuum along +z.", "rates": "Rates are by transition-state theory, from each named method's energies on r²SCAN+rVV10's structures, with a value for each temperature. The spread is the range of the methods' logarithms. rev-vdW-DF2 and optB88-vdW are close kin, so their agreement shows little. Gases are ideal, with their translation, rigid rotation, symmetry number and spin. Calculated vibrations are r²SCAN+rVV10's harmonic ones, of the whole molecule and of the surface's light atoms that it engages. A small imaginary one counts as real, and any under 50 cm⁻¹ is raised to that. Estimated vibrations come from a rule of ours, which turns a gas's rigid motions into soft vibrations and is fitted to calculated ones, so their prefactors are only typical ones. On 919 calculated states, most of them outside that fit, it misses the free energy's thermal part by 12% on average (about 13-fold in a rate at 280 °C), and by far more with bulky ligands, so it's shifted to match a like calculated state where there is one. For a bulky precursor that is bonded or reacting on an insulator's layer, that shift instead comes from fits of ours to how tightly its structure is held, made on about 4,000 calculated states. With each face left out in turn, they miss those states' thermal part by 5% on average (about threefold in a rate at 250 °C). They're less sure in the most crowded states, and at a top that is no saddle. Every site is taken to cover 0.2 nm², to match the calculated one, to ignore its neighbours and to trap each molecule that strikes it while it's empty. Desorption follows from that by detailed balance. “At once” marks a constant over kT/h, about 10¹³ s⁻¹, where this theory fails and no spread is given. A reaction's rate is how fast an unreacted site is converted for good, if that were its only reaction. A product can fall back until its by-product leaves, or until a further step uses it up, which is assumed to take a second. Only the time that a site spends unreacted is counted, so a rate can exceed that step's. The rate includes the wait for a molecule, so it can't exceed the collisions, and methods that all reach that limit may still differ on the barrier. Tunnelling, other conformers and a weakly bound molecule's free gliding are left out, so the spread isn't the whole error. These are single steps on an ideal face, and not rates of growth."}, "known_errors": ["This method's transition states missed our check against measurements: r²SCAN+rVV10 put 18 of 19, mostly of small molecules on silicon and metals, lower against the gas than experiments do, and was off by 0.38 eV on average (76% of their mean size, or 3.7 decades in a rate at 250 °C), and rev-vdW-DF2 by 0.30 eV (59%). A second check judged r²SCAN+rVV10's mean errors by pass marks that we fixed beforehand. Its measurements are mostly of small molecules, and its desorptions mostly of weakly bound ones, near 200 K. The 55 free-energy barriers to desorption from metals were 22% off, mostly too high, which passes, but is no better than guessing one value for all (rev-vdW-DF2 was 30% off, mostly too low, and misses). Without Au and Ag r²SCAN+rVV10's error is 32%, which would miss. The 31 on bare oxides and graphite were 18% off, which passes (rev-vdW-DF2 was 29% off, and misses). The 20 prefactors of desorption were 1.5 decades off, mostly too high, which only just passes, but is no better than guessing one value for all. The 16 free-energy barriers to a first reaction on metals were 26% off, mostly too low, which misses (rev-vdW-DF2 was 26% off, mostly too low, and misses). The 14 free-energy barriers to a layer's decomposition on metals were 51% off, mostly too high, which misses, and is no better than guessing one value for all (rev-vdW-DF2 was 50% off, and misses). The worst was four times too high, in a perfect layer that left its fragments no free site, and 3 more layers gave no value. The 10 chances that a precursor reacts at a collision were 4.2 decades off, too high in 8, which misses, and is no better than guessing one value for all (rev-vdW-DF2 was 4.0 decades off, too high in 8, and misses). About half of those references are our estimates from the dose that saturates a face, whereas the calculation is for its best site. The 12 chances that H₂ or CH₄ reacts at a collision with a metal were 1.6 decades off, too high in 12, which passes (rev-vdW-DF2 was 1.0 decades off, too high in 10, and passes). The 43 full layers' densities were 27% off, which misses. On metals the outcome was right for 42 of 43 molecules that react on heating, and 18 of 27 that leave whole, which misses. Another 5 of its slowest cases hadn't ended. No rate was checked for a precursor of Mo, Ru or Hf, on a native oxide, or for any precursor on a layer.", "The layer is one packing in a small periodic cell, on an ideal slab, and a missing molecule repeats in every cell. A real layer has a range of gaps, and boundaries and dirt, and can spread aside to make room. A co-reactant can also change it, as by hydrolysing a silane's remaining ligands. So these numbers don't say whether a real film grows. No barrier in a layer has been checked against a measurement.", "Forty cases on layers were searched again, from another seed and with twice the effort. In r²SCAN+rVV10, 76 bound states moved by 0.06 eV on average (5% of the binding), and three were lower by 0.2 to 0.9 eV. 126 reactions' tops moved by 0.15 eV (13% of their mean distance from the gas's level): 12 were lower by 0.2 to 1.3 eV, and 14 higher by 0.2 to 1.0. So the fastest rate at 250 °C moved over a hundredfold on 17 of 75 faces. Both searches share their potentials and their rules for sites, and can miss the same path.", "Outside the rates, energies are electronic ones, extrapolated to no smearing, with no zero-point, thermal or entropy terms and no spin–orbit coupling. They hold for this slab and coverage, and the slab's size wasn't varied for this case.", "These are calculated steps on ideal slabs, and no forecast of whether or where a film grows, even where the methods agree. A rule that we built on such steps called 22 of 50 published cases of selective deposition rightly (44%), where always saying “no selectivity” gets 25."], "doubts": ["Binding on this face changes with the number of layers. On the bare slab, split water is bound about 0.1 eV (6%) more weakly than with five or six."], "on_the_full_layer": {"the_layer_alone": {"room_above_the_roomiest_site_Å": 2.7, "gap_eV": {"r²SCAN+rVV10": 1.71, "HSE06-D3(BJ)": 2.57}, "band_edges_from_the_vacuum_eV": {"r²SCAN+rVV10": {"highest_filled": -6.74, "lowest_empty": -5.02}, "HSE06-D3(BJ)": {"highest_filled": -7.39, "lowest_empty": -4.82}}, "dipole_e_Å": 0.11}, "binding": {"value": {"quantity": "adsorption energy of the whole precursor, which is negative where it binds", "eV": {"r²SCAN+rVV10": -0.4, "HSE06-D3(BJ)": -0.45, "optB88-vdW": -0.52, "rev-vdW-DF2": -0.34, "r²SCAN+rVV10 in VASP": -0.41}, "agreement": "The slab's 4 methods with dispersion agree on the sign, and span 0.18 eV, or 45% of r²SCAN+rVV10's value."}, "held_by": "no bond or hydrogen bond, going by distances", "shortest_distances_Å": {"its H to an inhibitor's H": 2.28}, "height_of_its_Ru_above_the_undisturbed_layer's_highest_heavy_atom_Å": 3.6, "bader_charge_of_the_bound_molecule_e": -0.01}, "reactions": [{"sort": "loss of its CO to the gas", "equation": "Ru(tmm)(CO)₃ → Ru(tmm)(CO)₂* + CO"}, {"sort": "addition of the face's O–H to its tmm ligand and its Ru", "equation": "O–H* + Ru(tmm)(CO)₃ → O–Ru(CO)₃(tmm·H)*"}], "not_searched": ["No attack on the inhibitor was searched, since none of the usual sorts suits it and this precursor."], "rates": {"celsius": [150, 250, 350], "gas_pressure_Pa": 10, "log10_collisions_with_a_site_per_second": [4.2, 4.2, 4.1], "the_whole_molecule": {"vibrations": "estimated", "entropy_of_adsorption_J_per_mol_K_at_250_C_and_1_bar": -184, "desorption": {"log10_rate_constant_per_second": {"r²SCAN+rVV10": ["at once", "at once", "at once"], "rev-vdW-DF2": ["at once", "at once", "at once"], "optB88-vdW": [12.7, "at once", "at once"], "HSE06-D3(BJ)": ["at once", "at once", "at once"]}}, "log10_share_of_sites_taken_if_it_did_not_react": {"r²SCAN+rVV10": [-9.9, -10.6, -11.1], "rev-vdW-DF2": [-10.6, -11.2, -11.6], "optB88-vdW": [-8.5, -9.5, -10.2], "HSE06-D3(BJ)": [-9.3, -10.1, -10.7], "spread": [2.1, 1.7, 1.4]}}, "reactions": [{"equation": "Ru(tmm)(CO)₃ → Ru(tmm)(CO)₂* + CO"}, {"equation": "O–H* + Ru(tmm)(CO)₃ → O–Ru(CO)₃(tmm·H)*"}]}}, "on_the_layer_with_one_molecule_missing": {"the_layer_alone": {"room_above_the_roomiest_site_Å": 5.3, "gap_eV": {"r²SCAN+rVV10": 1.75, "HSE06-D3(BJ)": 2.62}, "band_edges_from_the_vacuum_eV": {"r²SCAN+rVV10": {"highest_filled": -6.79, "lowest_empty": -5.03}, "HSE06-D3(BJ)": {"highest_filled": -7.45, "lowest_empty": -4.83}}, "dipole_e_Å": 0.11}, "binding": {"value": {"quantity": "adsorption energy of the whole precursor, which is negative where it binds", "eV": {"r²SCAN+rVV10": -0.71, "HSE06-D3(BJ)": -0.76, "optB88-vdW": -0.88, "rev-vdW-DF2": -0.59, "r²SCAN+rVV10 in VASP": -0.72}, "agreement": "The slab's 4 methods with dispersion agree on the sign, and span 0.29 eV, or 41% of r²SCAN+rVV10's value."}, "held_by": "no bond or hydrogen bond, going by distances", "shortest_distances_Å": {"its C to the face's H": 2.48}, "height_of_its_Ru_above_the_undisturbed_layer's_highest_heavy_atom_Å": 1.1, "bader_charge_of_the_bound_molecule_e": 0.0}, "reactions": [{"sort": "loss of its CO to the gas", "equation": "Ru(tmm)(CO)₃ → Ru(tmm)(CO)₂* + CO", "outcome": "DFT converged a saddle. On the way in between the inhibitors, the potential found no hump that lay above both its own top of the reaction and a level 1.1 eV under the gas.", "doubts": ["Some of these results are doubtful; see the notes after them."], "values": [{"quantity": "energy of the saddle, from the layer and the gas apart", "eV": {"r²SCAN+rVV10": 1.05, "HSE06-D3(BJ)": 1.09, "optB88-vdW": 0.76, "rev-vdW-DF2": 1.16, "r²SCAN+rVV10 in VASP": 1.04}, "agreement": "The slab's 4 methods with dispersion agree on the sign, and span 0.40 eV, or 38% of r²SCAN+rVV10's value."}, {"quantity": "barrier, from the bound precursor to the saddle", "eV": {"r²SCAN+rVV10": 1.77, "HSE06-D3(BJ)": 1.85, "optB88-vdW": 1.64, "rev-vdW-DF2": 1.75, "r²SCAN+rVV10 in VASP": 1.77}, "agreement": "The slab's 4 methods with dispersion span 0.21 eV, or 12% of r²SCAN+rVV10's value."}, {"quantity": "that top less the same reaction's on the clean face, each from its own reactants apart, in its own cell and at its own best site, which needn't be the same one", "eV": {"r²SCAN+rVV10": -0.04, "HSE06-D3(BJ)": 0.03, "optB88-vdW": -0.12, "rev-vdW-DF2": -0.02}, "agreement": "The slab's 4 methods with dispersion lie on both sides of zero, and span 0.15 eV, about a value near zero."}, {"quantity": "reaction energy with all the products on the surface, from the layer and the gas apart", "eV": {"r²SCAN+rVV10": 0.81, "HSE06-D3(BJ)": 0.68, "optB88-vdW": 0.55, "rev-vdW-DF2": 0.93, "r²SCAN+rVV10 in VASP": 0.8}, "agreement": "The slab's 4 methods with dispersion agree on the sign, and span 0.38 eV, or 47% of r²SCAN+rVV10's value."}, {"quantity": "reaction energy with its last product in the gas, from the layer and the gas apart", "eV": {"r²SCAN+rVV10": 0.91, "HSE06-D3(BJ)": 0.79, "optB88-vdW": 0.69, "rev-vdW-DF2": 1.02, "r²SCAN+rVV10 in VASP": 0.9}, "agreement": "The slab's 4 methods with dispersion agree on the sign, and span 0.33 eV, or 36% of r²SCAN+rVV10's value."}], "states": [{"state": "the reaction's top", "energy_eV": 1.05, "lengths_Å": {"Ru205–O172": 2.62, "Ru205–C218": 2.63}, "height_of_its_Ru_above_the_undisturbed_layer's_highest_heavy_atom_Å": -0.1, "bonded_neighbours_Å": {"O172": "H178 0.98, Sn142 2.05", "Ru205": "C220 1.87, C216 1.89, C207 2.07, C208 2.14, C209 2.24, C206 2.32", "C218": "O219 1.14"}, "bader_charges_e": {"O172": -1.25, "Ru205": 0.88, "C218": 1.1}, "gap_eV": {"r²SCAN+rVV10": 0.35, "HSE06-D3(BJ)": 0.75}, "dipole_e_Å": 0.04}, {"state": "the products on the surface", "energy_eV": 0.81, "lengths_Å": {"Ru205–O172": 2.33, "Ru205–C218": 5.63}, "height_of_its_Ru_above_the_undisturbed_layer's_highest_heavy_atom_Å": -0.3, "bonded_neighbours_Å": {"O172": "H178 0.99, Sn142 2.06, Ru205 2.33", "Ru205": "C220 1.88, C216 1.88, C207 2.06, C208 2.15, C209 2.25, C206 2.26, O172 2.33", "C218": "O219 1.13"}, "bader_charges_e": {"O172": -1.26, "Ru205": 0.9, "C218": 1.21}, "gap_eV": {"r²SCAN+rVV10": 0.36, "HSE06-D3(BJ)": 1.05}, "dipole_e_Å": -0.15}, {"state": "the surface without what leaves", "energy_eV": 0.91, "lengths_Å": {"Ru205–O172": 2.32}, "height_of_its_Ru_above_the_undisturbed_layer's_highest_heavy_atom_Å": -0.3, "bonded_neighbours_Å": {"O172": "H178 0.99, Sn142 2.06, Ru205 2.32", "Ru205": "C220 1.88, C216 1.88, C207 2.06, C208 2.15, C209 2.24, C206 2.26, O172 2.32"}, "bader_charges_e": {"O172": -1.26, "Ru205": 0.9}, "gap_eV": {"r²SCAN+rVV10": 0.36, "HSE06-D3(BJ)": 1.05}, "dipole_e_Å": -0.14}], "notes_on_the_results": {"doubts": ["Its saddle wasn't followed down to the reactants and the products."]}}, {"sort": "addition of the face's O–H to its tmm ligand and its Ru", "equation": "O–H* + Ru(tmm)(CO)₃ → O–Ru(CO)₃(tmm·H)*"}], "not_searched": ["No attack on the inhibitor was searched, since none of the usual sorts suits it and this precursor."], "rates": {"celsius": [150, 250, 350], "gas_pressure_Pa": 10, "log10_collisions_with_a_site_per_second": [4.2, 4.2, 4.1], "the_whole_molecule": {"vibrations": "estimated", "entropy_of_adsorption_J_per_mol_K_at_250_C_and_1_bar": -184, "desorption": {"log10_prefactor_per_second_at_250_C": 17.6, "arrhenius_activation_energy_eV_at_250_C": {"r²SCAN+rVV10": 0.6, "rev-vdW-DF2": 0.48, "optB88-vdW": 0.77, "HSE06-D3(BJ)": 0.64}, "log10_rate_constant_per_second": {"r²SCAN+rVV10": [10.4, 11.8, 12.7], "rev-vdW-DF2": [11.8, 13.0, "at once"], "optB88-vdW": [8.4, 10.2, 11.3], "HSE06-D3(BJ)": [9.9, 11.4, 12.3], "spread": [3.4, 2.8, null]}}, "log10_share_of_sites_taken_if_it_did_not_react": {"r²SCAN+rVV10": [-6.2, -7.6, -8.5], "rev-vdW-DF2": [-7.6, -8.8, -9.5], "optB88-vdW": [-4.2, -6.0, -7.2], "HSE06-D3(BJ)": [-5.6, -7.2, -8.2], "spread": [3.4, 2.8, 2.3]}}, "reactions": [{"equation": "Ru(tmm)(CO)₃ → Ru(tmm)(CO)₂* + CO", "vibrations": "estimated", "over_its_transition_state_from_the_bound_molecule": {"log10_prefactor_per_second_at_250_C": 12.6, "arrhenius_activation_energy_eV_at_250_C": {"r²SCAN+rVV10": 1.74, "rev-vdW-DF2": 1.73, "optB88-vdW": 1.62, "HSE06-D3(BJ)": 1.82}, "log10_rate_constant_per_second": {"r²SCAN+rVV10": [-8.1, -4.2, -1.5], "rev-vdW-DF2": [-7.9, -4.0, -1.3], "optB88-vdW": [-6.6, -3.0, -0.5], "HSE06-D3(BJ)": [-9.1, -4.9, -2.1], "spread": [2.5, 1.9, 1.6]}}, "log10_reverse_rate_constant_per_second": {"r²SCAN+rVV10": [9.1, 9.6, 10.0], "rev-vdW-DF2": [9.3, 9.7, 10.1], "optB88-vdW": [9.4, 9.9, 10.2], "HSE06-D3(BJ)": [7.1, 8.0, 8.6], "spread": [2.3, 1.9, 1.6]}, "desorption_of_its_by_product": "at once", "log10_chance_that_a_colliding_molecule_reacts_before_it_leaves": {"r²SCAN+rVV10": [-18.5, -15.9, -14.1], "rev-vdW-DF2": [-19.8, -17.0, -15.0], "optB88-vdW": [-15.0, -13.1, -11.8], "HSE06-D3(BJ)": [-18.9, -16.3, -14.4], "spread": [4.8, 3.9, 3.2]}, "log10_rate_per_site_per_second_if_it_were_the_only_reaction": {"r²SCAN+rVV10": [-14.3, -11.8, -10.0], "rev-vdW-DF2": [-15.6, -12.8, -10.9], "optB88-vdW": [-10.8, -9.0, -7.7], "HSE06-D3(BJ)": [-14.7, -12.1, -10.3], "spread": [4.8, 3.8, 3.2]}}, {"equation": "O–H* + Ru(tmm)(CO)₃ → O–Ru(CO)₃(tmm·H)*"}]}}, "run_times": ["annealing of the layer with the learned potential PET-MAD and D3(BJ), 2 runs (204 to 216 atoms): 457 to 545 s each on 16 vCPUs (AMD EPYC).", "search for the precursor's poses on the layer with the learned potential PET-MAD and D3(BJ), 2 runs (221 to 233 atoms): 998 to 1,345 s each on 16 vCPUs (AMD EPYC, Intel Xeon).", "search for the precursor's reaction in the layer with the learned potential PET-MAD and D3(BJ), 5 runs (221 to 233 atoms): 2,629 to 4,038 s each on 16 vCPUs (AMD EPYC, Intel Xeon).", "r²SCAN+rVV10 relaxation of a molecule in our DFT code, with the learned potential PET-MAD choosing the steps, 2 runs (2 to 17 atoms): 14 to 42 s each on 8 vCPUs (AMD EPYC).", "r²SCAN+rVV10 single point of a molecule in our DFT code, with a search for lower electronic states, 2 runs (2 to 17 atoms): 18 to 45 s each on 8 vCPUs (AMD EPYC).", "r²SCAN+rVV10 relaxation in our DFT code, with the learned potential PET-MAD choosing the steps, 12 runs (204 to 233 atoms): 45 to 439 s each on 16 vCPUs (AMD EPYC, Intel Xeon).", "anneals by molecular dynamics, and relaxations with a learned potential, and not DFT, 5 runs (221 to 233 atoms): 141 to 207 s each on one shared H100.", "r²SCAN+rVV10 single point in our DFT code, with a search for lower electronic states, 11 runs (204 to 233 atoms): 193 to 737 s each on 16 vCPUs (AMD EPYC, Intel Xeon).", "r²SCAN+rVV10 held relaxation in our DFT code, with the learned potential PET-MAD choosing the steps, 2 runs (233 atoms): 101 to 204 s each on 16 vCPUs (AMD EPYC).", "rev-vdW-DF2 single point in our DFT code, with a search for lower electronic states, 2 runs (204 to 216 atoms): 197 to 227 s each on 16 vCPUs (Intel Xeon).", "optB88-vdW single point in our DFT code, with a search for lower electronic states, 2 runs (204 to 216 atoms): 169 to 216 s each on 16 vCPUs (Intel Xeon).", "HSE06-D3(BJ) single point in our DFT code, with a search for lower electronic states, 2 runs (204 to 216 atoms): 382 to 460 s each on 16 vCPUs (AMD EPYC).", "rev-vdW-DF2 single point of a molecule in our DFT code, with a search for lower electronic states, 2 runs (2 to 17 atoms): 12 to 36 s each on 8 vCPUs (AMD EPYC).", "optB88-vdW single point of a molecule in our DFT code, with a search for lower electronic states, 2 runs (2 to 17 atoms): 10 to 38 s each on 8 vCPUs (AMD EPYC).", "HSE06-D3(BJ) single point of a molecule in our DFT code, with a search for lower electronic states (17 atoms): 16 s on one H200.", "rev-vdW-DF2 single points on 3 structures in our DFT code, with a search for lower electronic states (233 atoms): 1,163 s on 16 vCPUs (Intel Xeon).", "optB88-vdW single points on 3 structures in our DFT code, with a search for lower electronic states (233 atoms): 874 s on 16 vCPUs (Intel Xeon).", "HSE06-D3(BJ) single points on 3 structures in our DFT code, with a search for lower electronic states (233 atoms): 1,251 s on 32 vCPUs (Intel Xeon).", "r²SCAN+rVV10 search for a saddle in our DFT code, with the learned potential PET-MAD choosing the steps, 3 runs (221 atoms): 246 to 591 s each on 16 vCPUs (Intel Xeon).", "HSE06-D3(BJ) single point of a molecule in our DFT code, with a search for lower electronic states (2 atoms): 11 s on 8 vCPUs (AMD EPYC).", "rev-vdW-DF2 single points on 6 structures in our DFT code, with a search for lower electronic states (221 atoms): 620 s on 16 vCPUs (AMD EPYC).", "optB88-vdW single points on 6 structures in our DFT code, with a search for lower electronic states (221 atoms): 865 s on 16 vCPUs (AMD EPYC).", "HSE06-D3(BJ) single points on 6 structures in our DFT code, with a search for lower electronic states (221 atoms): 3,700 s on 16 vCPUs (AMD EPYC).", "r²SCAN+rVV10 force constants by finite differences in our DFT code, 3 runs (204 to 221 atoms): 450 to 953 s each on 16 vCPUs (AMD EPYC).", "r²SCAN+rVV10 force constants by finite differences in our DFT code (17 atoms): 810 s on 8 vCPUs (AMD EPYC)."]}